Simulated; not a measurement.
{"step": "Ru(C6H6)(tmm)* → Ru(CH2C(CH)CH2)(C6H6)* + H*", "covered_by": "NH*, 12 in the cell, or 7.5 a nm²", "abbreviations": {"tmm": "trimethylenemethane, C4H6", "C6H6": "benzene, C6H6"}, "face": "Ru(0001)", "about": "Part of a network of reactions for the thermal atomic layer deposition of Ru on itself. The slab was cut from the crystal at rev-vdW-DF2's lattice (a = 2.711, c = 4.276 Å), and is 6.4 Å thick, with its lowest 50% of atoms held. In rev-vdW-DF2's tests of this slab with Cl, CO and an adatom, a finer k-mesh than the energies' moved an energy of adsorption by up to 0.01 eV (0.5%), a wider cell (where the site was the same) by 0.01 eV (0.6%), and more held layers by 0.07 eV (3.3%), where the percentages are of those energies' mean size.", "method": "Plane-wave PAW DFT in our DFT code. rev-vdW-DF2 made the structures and vibrations, from starts that learned potentials proposed, and r²SCAN+rVV10, optB88-vdW and RPBE are single points on those structures. optB88-vdW is close kin to rev-vdW-DF2, so their agreement shows little. RPBE has no dispersion, so it binds large fragments too weakly, to the slab and to each other. A star marks what is adsorbed. Energies are electronic, with no zero-point energy unless they say so. PET-MAD ran with D3 dispersion. The slab is Ru100, with its lowest 50 atoms held, in a cell of 1.59 nm² by 27.5 Å, with a dipole correction. Its k-mesh is 2×2 shifted for structures and 3×3 shifted for energies, which are extrapolated from a Gaussian smearing of 0.2 eV. Each energy had a search for lower electronic states. rev-vdW-DF2's also tested for a magnet, and the other methods have spin only where it found one. In a bond or a structure the slab's atoms are marked (s) and the layer's (l), and z is from the slab's highest atom under the layer alone. Atoms count as bonded within 1.22 times the sum of their covalent radii plus 0.1 Å, and hollows of different stacking aren't told apart. Wavenumbers are with the slab held still, so by the reduced mass the stretch of a bond to one of its atoms is too low, by up to about half where that atom is much the lighter. The layer is held still too, so the stretch of a heavy atom's bond to one of its light atoms can be several times too low. The layer's copies are spectators, and whatever the equation names is added to them. Every structure has that same count, which stay whole on the slab but are arranged anew, and its energy is taken against the layer alone, as its own search arranged it, which needn't be the lowest way. What is added can squeeze the spectators into the rest of a small cell, which can cost more than on a wide face at this coverage. Only a metal atom that is added, bare or in a complex, may bond to spectators, and not if one of its ligands is their like. Any other bond to one counts as another species, and so as another step. Whether such a layer would form, or last at a process's temperature, isn't tested here. Each reactant and product is at its lowest found, in a cell of its own with the whole layer. But Ru(C6H6)(tmm)* was sought by landing the free molecule, so a lower form may lie behind a barrier. A path may pass through such a form, and the values still count from the given one.", "the_layer_alone_in_rev-vdW-DF2": {"copies_by_their_bonds": {"N to 3 Ru": 12}}, "search": "The learned potential PET-MAD began 18 scans and 40 guesses with the bonds half made, tried tops in 64 further arrangements of the spectators, and refined the lowest. DFT tried 3 of its lowest paths, and a lower one may exist. Moves between sites, of the spectators too, are taken to be faster than the step.", "known_errors": ["Against 15 barriers of small molecules on Ru, Rh, Ir and NiAl, derived from measurements (three are those of functionals that match molecular beams, one of them RPBE), the mean absolute error was 0.41 eV (46% of the mean size) in rev-vdW-DF2, 0.50 (55%) in r²SCAN+rVV10, 0.35 (39%) in optB88-vdW and 0.16 (18%) in RPBE. On average rev-vdW-DF2 put the 7 from the gas 0.56 eV (77%) too low, the 5 splittings on the surface 0.29 eV (31%) too low and the 3 recombinations 0.28 eV (22%) too high. In rev-vdW-DF2, 29 differences between them of over 0.2 eV (0.87 on average) were 58% off, and 86% had the right sign. So rev-vdW-DF2 missed our pass mark (0.2 eV and 25%, with differences under 50% off and 85% right in sign). RPBE met it. Trends between faces are barely tested. No measured case had a halogen, a precursor or a large ligand, or was on Mo or a silicide.", "In all 26 whole reactions that were checked against tabulated enthalpies (of metal halides, carbonyls and RuO₄), all four methods put the way from the gaseous precursor to the film too far uphill, by a mean 1.6 to 1.9 eV a molecule (47% to 57% of the mean size). Their spread doesn't show this error, and how it's shared among the steps is unknown.", "That check is of clean faces. Among spectators only two values were checked, water's binding among O on Ru and CO's barrier to burning among O on Rh (with 0.44 of a layer, against the measured 0.5), and the mean absolute error was 0.18 eV (20% of the mean size) in rev-vdW-DF2, 0.33 (37%) in r²SCAN+rVV10, 0.18 (21%) in optB88-vdW and 0.27 (30%) in RPBE. These are too few for a pass.", "A lower arrangement may exist. A fragment that is no step's reactant has seldom had such a start.", "Of 161 random states and tops on covered faces, a search twice as long from another seed found one lower by over 0.1 eV for 29 (18%), by 1.12 eV at most, and only a higher one for 25. It found one for 1 of the 2 that had none.", "In 14 random cases with no spin in the narrower cells, VASP's r²SCAN+rVV10 gave the saddles' heights over their two ends within 0.008 eV of this program's on average (1.0% of their mean size), and 0.04 eV at worst."], "outcome": "The top is a saddle that was converged on DFT's forces, with a negative curvature along its mode. DFT relaxations from its two sides gave the structures before and after it. Those could stop at 0.05 eV/Å, so either may be a shelf and no true minimum.", "top_above_the_reactants_eV": {"covered": {"rev-vdW-DF2": 0.74, "r²SCAN+rVV10": 0.82, "optB88-vdW": 0.75, "RPBE": 0.53, "range": "0.29 eV, 41% of their mean size (0.08 eV without RPBE)"}, "clean": {"rev-vdW-DF2": 0.62, "r²SCAN+rVV10": 0.66, "optB88-vdW": 0.66, "RPBE": 0.4}}, "top_above_the_free_molecule_eV": {"covered": {"rev-vdW-DF2": -0.14, "r²SCAN+rVV10": -0.5, "optB88-vdW": -0.05, "RPBE": 1.89, "range": "2.39 eV, 371% of their mean size (0.45 eV without RPBE)", "signs": "differ, but only by RPBE's"}, "clean": {"rev-vdW-DF2": -1.12, "r²SCAN+rVV10": -1.44, "optB88-vdW": -0.98, "RPBE": 0.59}}, "rise_of_the_top_from_the_clean_face_eV": {"rev-vdW-DF2": 0.97, "r²SCAN+rVV10": 0.94, "optB88-vdW": 0.93, "RPBE": 1.31, "range": "0.38 eV, 37% of their mean size (0.04 eV without RPBE)", "signs": "agree"}, "rates": {"about": "By transition-state theory, at kT/h over the highest in free energy of the top and the two sides, with no tunnelling, diffusion or count of equivalent paths. Where two fragments meet, a constant is per site, and is to be multiplied by both coverages. The adsorbate's atoms vibrate harmonically on a rigid slab, with imaginary modes and those under 50 cm⁻¹ raised to that, which understates the entropy of what is loosely bound. They leave out the layer's own vibrations and the entropy of its arrangements. The products apart have no energy here, so no rise to them is counted.", "°C": [200, 300, 400], "forward": {"rev-vdW-DF2_zero_point_change_to_the_top_eV": -0.15, "rev-vdW-DF2_prefactor_over_the_top_at_300_°C_per_s": "3.1e+12", "log10_rate_constant_per_s": {"rev-vdW-DF2": [6.2, 7.3, 8.1], "r²SCAN+rVV10": [5.3, 6.6, 7.5], "optB88-vdW": [6.1, 7.2, 8.0], "RPBE": [8.4, 9.1, 9.7], "range": [3.1, 2.5, 2.2], "range_without_RPBE": [0.9, 0.7, 0.6]}}, "from_the_gas": {"about": "Of an ideal gas that is trapped at every collision, and then either leaves or takes this step, on 15 sites a nm². It assumes a free way to where the path begins, which may be a ready hole in the layer, so the real chance may be orders of magnitude lower.", "collisions_per_site_and_s_at_10_Pa": [5300.0, 4800.0, 4400.0], "log10_chance_per_collision_if_the_way_in_is_free": {"rev-vdW-DF2": [-1.4, -1.8, -2.1], "r²SCAN+rVV10": [0.0, 0.0, -0.1], "optB88-vdW": [-2.4, -2.7, -2.8], "RPBE": [-23.0, -19.7, -17.3], "range": [23.0, 19.7, 17.2], "range_without_RPBE": [2.4, 2.7, 2.7]}}}, "in_rev-vdW-DF2": {"apart": {"Ru(C6H6)(tmm)*": "C to 1 Ru (×6)"}, "along_the_path": {"before": {"eV_against_the_top_on_the_structures_mesh": -0.18, "parting_C2–H3_Å": 1.17, "bonded": "C to 3 Ru; H to 1 Ru (×2); C to 1 Ru"}, "top": {"eV_against_the_top_on_the_structures_mesh": 0.0, "parting_C2–H3_Å": 1.53, "bonded": "C to 3 Ru; H to 1 Ru (×2); C to 1 Ru"}, "after": {"eV_against_the_top_on_the_structures_mesh": -0.83, "parting_C2–H3_Å": 3.09, "bonded": "C to 3 Ru; H to 3 Ru; H to 1 Ru; C to 1 Ru"}}, "at_the_top": {"bonds_to_the_slab_Å": {"C2–Ru(s)": [2.1, 2.21, 2.25], "H3–Ru(s)": [1.69], "H4–Ru(s)": [1.87], "C5–Ru(s)": [2.52]}, "own_bonds_Å": {"Ru1–C2": 2.41, "C2–H4": 1.19, "Ru1–C5": 2.08, "C2–C5": 1.49, "Ru1–C6": 2.17, "C5–C6": 1.45, "Ru1–C9": 2.15, "C5–C9": 1.45, "Ru1–C12": 2.26, "Ru1–C14": 2.23, "C12–C14": 1.42, "Ru1–C16": 2.26, "C14–C16": 1.42, "Ru1–C18": 2.2, "C16–C18": 1.42, "Ru1–C20": 2.21, "C18–C20": 1.43, "Ru1–C22": 2.2, "C12–C22": 1.42, "C20–C22": 1.43}, "bader_charge_e": -0.31, "bader_charges_e": {"Ru1": 0.67, "C2": -0.4, "C5": -0.12, "C6": -0.15, "C9": -0.15, "C12": -0.09, "C14": -0.09, "C16": -0.09, "C18": -0.07, "C20": -0.09, "C22": -0.08}, "work_function_eV": {"the_layer_alone": 3.21, "with_it": 2.93}, "wavenumbers_cm-1": "818i 33 38 64 70 75 113 136 217 243 295 326 332 340 399 405 408 423 438 479 582 592 604 605 646 735 752 758 800 812 825 870 884 899 903 919 924 962 965 985 989 995 998 1123 1124 1137 1232 1248 1308 1314 1369 1411 1417 1420 1430 1476 1476 1690 2088 2997 3001 3043 3079 3081 3083 3091 3094 3095 3111", "to_the_nearest_spectators_Å": ["H13–H(l) 2.29", "H11–N(l) 2.46", "H15–H(l) 2.52"], "structure_Å": "Ru1 0.00 0.00 3.78; C2 0.43 0.15 1.42; H3 -0.85 -0.65 1.62; H4 0.27 1.31 1.64; C5 1.47 -0.36 2.35; C6 2.01 0.63 3.26; H7 2.10 1.66 2.89; H8 2.80 0.30 3.94; C9 1.22 -1.61 3.04; H10 1.99 -1.98 3.72; H11 0.65 -2.38 2.50; C12 -1.29 1.67 4.59; H13 -1.24 2.73 4.34; C14 -2.09 0.78 3.82; H15 -2.63 1.15 2.94; C16 -2.15 -0.61 4.13; H17 -2.73 -1.28 3.49; C18 -1.31 -1.12 5.15; H19 -1.27 -2.20 5.33; C20 -0.48 -0.25 5.93; H21 0.18 -0.65 6.70; C22 -0.45 1.14 5.61; H23 0.23 1.80 6.14; Ru(s) -0.81 -0.66 -0.07; Ru(s) 1.89 -0.61 -0.12; Ru(s) 0.58 1.69 -0.17; H(l) -2.14 3.30 2.31; N(l) 0.43 -4.46 1.20; H(l) -4.82 0.12 2.22"}}, "notes": ["In RPBE the reactant lies above the free molecule at this structure, so barriers and rates from that state mean little there."], "doubts": ["The barrier to getting through the layer from the gas has no estimate here, and may be what limits this step."], "run_times": ["a search for a fragment's layers with the learned potential PET-MAD (162 atoms): 2,599 s on 16 vCPUs (AMD EPYC).", "anneals by molecular dynamics, and relaxations with a learned potential, and not DFT (124 atoms): 93 s on one shared H100.", "relaxations with a learned potential, and not DFT (124 atoms): 1 s on one shared H100.", "rev-vdW-DF2 relaxation of a slab in our DFT code, 4 runs (124 atoms): 105 to 121 s each on 16 vCPUs (AMD EPYC).", "rev-vdW-DF2 single point on a slab in our DFT code, with a search for lower electronic states, 4 runs (124 to 147 atoms): 66 to 1,220 s each on 16 vCPUs (AMD EPYC, Intel Xeon).", "a search for a fragment's poses with the learned potential PET-MAD (123 atoms): 1,322 s on 16 vCPUs (AMD EPYC).", "a search for a step's saddles with the learned potential PET-MAD, 2 runs (123 to 147 atoms): 3,728 to 3,734 s each on 16 vCPUs (AMD EPYC, Intel Xeon).", "a search for a fragment's poses among spectators with the learned potential PET-MAD (147 atoms): 355 s on 16 vCPUs (AMD EPYC).", "rev-vdW-DF2 search for a saddle and its ends in our DFT code, with the learned potential PET-MAD choosing the steps (147 atoms): 7,699 s on 16 vCPUs (Intel Xeon).", "r²SCAN+rVV10 single point on a slab in our DFT code, with a search for lower electronic states, 2 runs (124 to 147 atoms): 358 to 945 s each on 16 vCPUs (AMD EPYC, Intel Xeon).", "optB88-vdW single point on a slab in our DFT code, with a search for lower electronic states, 2 runs (124 to 147 atoms): 111 to 215 s each on 16 vCPUs (AMD EPYC, Intel Xeon).", "RPBE single point on a slab in our DFT code, with a search for lower electronic states, 2 runs (124 to 147 atoms): 78 to 108 s each on 16 vCPUs (AMD EPYC).", "rev-vdW-DF2 force constants of an adsorbate by finite differences in our DFT code, 4 runs (147 atoms): 1,508 to 2,883 s each on 16 vCPUs (AMD EPYC, Intel Xeon)."]}